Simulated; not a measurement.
{"formula": "CaVF7", "space_group": "P2_1/m", "property": "Seebeck coefficient against doping and temperature", "of": {"carriers": "holes"}, "method": {"name": "Boltzmann equation at a constant relaxation time, on HSE06's bands with spin–orbit coupling, as our own script fitted them to its levels and r²SCAN's", "program": "The DFT code and BoltzTraP2 26.3.1", "known_error": "In our only tests with gaps over 1 eV in r²SCAN, on three oxides and TiCoSb, whose gaps reach 2.2 eV, it fell short of all 14 measured coefficients, typically by a third."}, "notes": ["BoltzTraP2 interpolated the bands from 57 k-points that symmetry leaves distinct, and misses further points near the edges by about 2 meV.", "Each mass is that of one parabolic band with as many holes and the same conductivity or Seebeck coefficient.", "The values without an axis are for grains of all orientations side by side. In so low a symmetry the axes are the conductivity's principal ones, which are found anew at each doping and temperature.", "While one sign of carrier conducts, the coefficient depends on how the relaxation time changes with energy, and not on its length. The second set of values has scattering in proportion to the density of states, which in doped crystals missed measurements by more, nearly always falling short, and sometimes had the wrong sign.", "Doping only moves the Fermi level in the static crystal's bands, which is crude at 10²¹ per cm³. Phonon drag and polarons are left out, and whether the crystal can be so doped or so heated isn't calculated.", "The remaining notes are on the crystal's structure and ground state.", "The gap of a halide in r²SCAN is typically 25 to 35% too narrow, by our tests."], "caution": "Some of these results are doubtful; see the notes after them.", "values": {"net_doping_per_cm3": [1e+18, 1e+19, 1e+20, 1e+21], "seebeck_coefficient_microvolt_per_K": {"300 K": [782, 584, 386, 193], "600 K": [847, 649, 450, 252], "900 K": [883, 684, 486, 288]}, "seebeck_coefficient_with_scattering_by_density_of_states_microvolt_per_K": {"300 K": [709, 511, 316, 138], "600 K": [804, 606, 408, 212], "900 K": [853, 655, 456, 259]}, "seebeck_coefficient_by_axis_microvolt_per_K": {"best conducting": {"300 K": [776, 578, 380, 188], "600 K": [863, 664, 466, 267], "900 K": [894, 696, 498, 299]}, "second": {"300 K": [766, 568, 370, 215], "600 K": [846, 648, 450, 252], "900 K": [884, 686, 487, 289]}, "third": {"300 K": [805, 607, 409, 176], "600 K": [828, 630, 431, 233], "900 K": [865, 666, 468, 270]}}, "conductivity_over_relaxation_time_1e18_per_ohm_m_s": {"300 K": [0.0029, 0.029, 0.29, 2.6], "600 K": [0.0017, 0.017, 0.17, 1.6], "900 K": [0.0012, 0.012, 0.12, 1.1]}, "conductivity_over_relaxation_time_by_axis_1e18_per_ohm_m_s": {"best conducting": {"300 K": [0.0031, 0.031, 0.31, 2.8], "600 K": [0.0019, 0.019, 0.19, 1.8], "900 K": [0.0014, 0.014, 0.14, 1.3]}, "second": {"300 K": [0.003, 0.03, 0.29, 2.6], "600 K": [0.0018, 0.018, 0.18, 1.7], "900 K": [0.0012, 0.012, 0.12, 1.2]}, "third": {"300 K": [0.0027, 0.027, 0.27, 2.5], "600 K": [0.0015, 0.015, 0.15, 1.4], "900 K": [0.00093, 0.0093, 0.093, 0.88]}}, "fermi_level_below_the_valence_band_top_eV": {"300 K": [-0.17, -0.11, -0.05, 0.01], "600 K": [-0.41, -0.3, -0.18, -0.05], "900 K": [-0.67, -0.49, -0.32, -0.13]}, "conductivity_mass_in_electron_masses": {"300 K": [9.6, 9.6, 9.7, 11], "600 K": [16, 16, 17, 18], "900 K": [24, 24, 24, 25]}, "seebeck_mass_in_electron_masses": {"300 K": [9.3, 9.3, 9.3, 9.0], "600 K": [7.7, 7.7, 7.7, 7.5], "900 K": [6.8, 6.8, 6.8, 6.6]}, "highest_power_factor_over_relaxation_time_1e10_W_per_m_K2_s": {"300 K": 9.9, "600 K": 10, "900 K": 9.2}, "doping_at_that_power_factor_per_cm3": {"300 K": 1e+21, "600 K": 1e+21, "900 K": 1e+21}, "seebeck_coefficient_at_that_power_factor_microvolt_per_K": {"300 K": 193, "600 K": 252, "900 K": 288}, "gap_of_these_bands_eV": 4.42}, "structure": {"cell": {"a": 4.928, "b": 6.145, "c": 7.594, "beta": 109.79}, "sites": [["Ca", "2e", 0.0644, 0.25, 0.3538], ["V", "2e", 0.5268, 0.25, 0.7898], ["F", "2e", 0.2932, 0.25, 0.9162], ["F", "2e", 0.5579, 0.25, 0.5497], ["F", "2e", 0.7847, 0.25, 0.0336], ["F", "4f", 0.214, 0.0518, 0.6427], ["F", "4f", 0.2824, 0.5004, 0.2018]], "relaxed_in": "r²SCAN", "starting_structure": "a guess, made by putting other elements into a known structure and scaling its cell"}, "ground_state": {"method": "r²SCAN", "program": "dft", "energy_above_hull_meV_per_atom": 83, "magnetic_order": "none"}, "notes_on_the_results": {"notes": ["The holes are so heavy that they may hop rather than move in bands, which the calculation assumes.", "The bands are r²SCAN's, corrected by a fit to HSE06's own levels at 41 k-points. Near the edges the fit misses a point that is left out of it by about 4 meV, on average.", "The bands have a gap of 4.42 eV, against a gap of 2.85 eV in r²SCAN with spin–orbit coupling.", "Within 0.3 eV of their top, the valence bands have maxima at Γ (one valley), at the zone-boundary point k = (0, 0.5, 0.5) (one valley, 0.03 eV lower), at the zone-boundary point k = (0, 0, 0.5) (one valley, 0.10 eV lower), at a point near k = (0.5, 0.22, 0) (2 valleys, 0.16 eV lower) and further off at other points. Here k is in the reciprocal axes of the conventional cell. Valleys with a barrier of under 15 meV between them count as one.", "The highest power factor is sought among the dopings of 10¹⁷ to 10²¹ per cm³ that give the coefficient the carriers' own sign, and leave the Fermi level within 0.5 eV of the gap. At 300, 600 and 900 K it is still rising at one of those limits.", "The remaining notes are on the crystal's structure and ground state.", "The crystal's relaxation moved far from the starting structure."]}, "run_times": {"this_property": ["r²SCAN+SOC single point with band energies, 4 runs (18 atoms, 54 k-points): from 7 s (bands at 4 k-points) to 35 s (bands at 57 k-points) on 16 vCPUs, summing to 82 s.", "Gaussian-process model of a hybrid's correction to the bands, 3 runs: 1 to 3 s each on 4 vCPUs (Intel Xeon), summing to 5 s.", "HSE06+SOC single point with band energies, 3 runs (18 atoms, 24 k-points, light settings): from 58 s (bands at 12 k-points) to 2.1 min (bands at 9 k-points) on 16 vCPUs, summing to 5.0 min.", "BoltzTraP2, band interpolation and Boltzmann transport (18 atoms, 18 bands, 57 irreducible k-points): 8 s on 4 vCPUs (Intel Xeon).", "BoltzTraP2, band interpolation and search for valleys (18 atoms, 18 bands, 57 irreducible k-points): 4 s on 4 vCPUs (Intel Xeon).", "Together these used 1.7 vCPU-hours."]}}